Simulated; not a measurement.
{"material": "AlN with Zn on 4.17% of the cation sites and O on 4.17% of the anion sites, stress-free", "wanted": "its permittivity, stiffness and piezoelectric constants", "series": ["AlN with 2 X on cation sites and 2 O on anion sites, in a cell of 48 formula units, stress-free: the element X changes", "AlN with n Zn on cation sites and n O on anion sites, in a cell of 48 formula units, stress-free: the number n changes", "Wurtzites with 2 Zn on cation sites and 2 O on anion sites, in a cell of 48 formula units, stress-free: the host changes"], "method": "Plane-wave PAW DFT in our DFT code, at 0 K, in a neutral periodic cell of 48 formula units, Al46Zn2N46O2, with a smooth cutoff centred at 570 eV (510 in HSE06). Structures were searched with the learned potential PET-MAD, and relaxed on the forces of r²SCAN+rVV10. The cations are in one fixed quasi-random arrangement. Vacancies and guest anions are on the lowest sites that a search of the stress-free phase found. The cell's a and c are relaxed, and it keeps its hexagonal shape. Values in r²SCAN, PBEsol, LDA and HSE06 are each relaxed again in that functional, on its own lattice. Gaps are between the last filled and the first empty level on four k-points that include Γ, after a search for lower electronic states. Optical permittivities and Born charges are by perturbation theory, on k-points that our DFT code refines. The ions' harmonic response, the stiffness and the Berry phases are by finite differences on the k-point (¼, ¼, ¼), and in HSE06 on those four points.", "definitions": "Permittivities are relative and at fixed strain, stiffnesses are at fixed field, and piezoelectric constants are the proper ones. All are those of one domain, with no part from moving walls, hopping defects or a change of phase. Axis 3 is c, from a cation to the anion that it bonds along c, and the tensors are averaged about it. d33f = e33/C33 and e31f = e31 − e33·C13/C33 are a clamped film's, kt² = e33²/(e33² + ε₀·ε33·C33), and the sound speed is the longitudinal one at open circuit. The effective polar frequency is that at which one vibration with all the Born charges' strength would give the ions' part of the permittivity. The shifts are means along axis 3, for a field or a strain along it, and linearity is tested only there. Coordinations are Hoppe's effective ones.", "known_errors": ["Mean errors of r²SCAN+rVV10 against measurements at room temperature, with marks that were set beforehand: undoped wurtzites' stiffness, 5% on 15 values (mark 10%); undoped wurtzites' piezoelectric constants, 17% on 6 values (mark 20%); undoped wurtzites' static permittivity, 8% on 5 values (mark 15%); AlScN's stiffness, 5% on 14 values (mark 10%) and 8% on 6 changes with doping (mark 50%); AlScN's piezoelectric constants e, 10% on 11 values (mark 20%) and 22% on 2 changes with doping (mark 50%); AlScN's piezoelectric constants d, 13% on 7 values (mark 30%); d33 in wurtzite alloys other than AlScN, 57% on 4 values (mark 30%), which misses; their gain in d33, 37% on 6 changes with doping (mark 50%); AlN alloys' coupling, 36% on 7 values (mark 30%) and 65% on 2 changes with doping (mark 50%), which misses; AlN alloys' sound speed, 6% on 5 values (mark 7%) and 20% on 3 changes with doping (mark 50%); AlN alloys' static permittivity, 19% on 8 values (mark 20%); wurtzites' optical permittivity, 12% on 11 values (mark 10%) and 37% on 5 changes with doping (mark 50%), which misses.", "For AlN and its alloys alone, the sizes were off by these amounts: static permittivity −35 to +15% (9 values); constants e −13 to +24% (14 values); constants d −22 to +28% (9 values); coupling −4 to +94% (7 values); stiffness −16 to +14% (19 values); optical permittivity −6 to −3% (3 values).", "Most alloys' measured values are films' or resonators', and laboratories differ by up to about half, so that error may not all be the method's. Strained films, GaN's piezoelectric constants and hosts other than AlN, GaN and ZnO weren't checked against measurements.", "Against denser k-meshes, in three alloys, the semilocal permittivities, stiffnesses and e33 moved by 0.2% at most, and the shears' e by under 2%.", "In 8 polar cells VASP, along our DFT code's patterns of shifts, differed on average by 12.6% in the ions' part of ε33, 1.2% in e33 and 0.3% in C33.", "In 12 nitride alloys, the standard deviation between two or three quasi-random arrangements was 0 to 8% in e33, 1 to 12% in d33f and 0 to 5% in ε33."], "phases": {"wurtzite": {"static_permittivity_33": {"r²SCAN+rVV10": 9.19, "r²SCAN": 9.22, "PBEsol": 9.85, "LDA": 9.57, "HSE06": 9.2}, "static_permittivity_11": {"r²SCAN+rVV10": 7.83, "r²SCAN": 7.86, "PBEsol": 8.35, "LDA": 8.14, "HSE06": 7.8}, "optical_permittivity_33": {"r²SCAN+rVV10": 4.38, "r²SCAN": 4.37, "PBEsol": 4.77, "LDA": 4.67, "HSE06": 4.3}, "optical_permittivity_11": {"r²SCAN+rVV10": 4.19, "r²SCAN": 4.18, "PBEsol": 4.54, "LDA": 4.45, "HSE06": 4.12}, "e33_C_per_m2": {"r²SCAN+rVV10": 1.49, "r²SCAN": 1.44, "PBEsol": 1.56, "LDA": 1.62, "HSE06": 1.51}, "e31_C_per_m2": {"r²SCAN+rVV10": -0.57, "r²SCAN": -0.55, "PBEsol": -0.6, "LDA": -0.63, "HSE06": -0.57}, "e15_C_per_m2": {"r²SCAN+rVV10": -0.32, "r²SCAN": -0.3, "PBEsol": -0.34, "LDA": -0.36, "HSE06": -0.32}, "d33_pm_per_V": {"r²SCAN+rVV10": 5.1, "r²SCAN": 5.0, "PBEsol": 6.0, "LDA": 5.9, "HSE06": 5.3}, "d31_pm_per_V": {"r²SCAN+rVV10": -2.1, "r²SCAN": -2.0, "PBEsol": -2.5, "LDA": -2.5, "HSE06": -2.2}, "d15_pm_per_V": {"r²SCAN+rVV10": -2.7, "r²SCAN": -2.5, "PBEsol": -3.2, "LDA": -3.3, "HSE06": -2.7}, "d33f_pm_per_V": {"r²SCAN+rVV10": 3.94, "r²SCAN": 3.83, "PBEsol": 4.48, "LDA": 4.43, "HSE06": 4.04}, "e31f_C_per_m2": {"r²SCAN+rVV10": -0.99, "r²SCAN": -0.95, "PBEsol": -1.08, "LDA": -1.13, "HSE06": -1.01}, "thickness_coupling_kt2_percent": {"r²SCAN+rVV10": 6.7, "r²SCAN": 6.3, "PBEsol": 7.4, "LDA": 7.8, "HSE06": 7.0}, "C33_GPa": {"r²SCAN+rVV10": 377, "r²SCAN": 377, "PBEsol": 348, "LDA": 365, "HSE06": 373}, "C11_GPa": {"r²SCAN+rVV10": 394, "r²SCAN": 393, "PBEsol": 365, "LDA": 383, "HSE06": 393}, "C12_GPa": {"r²SCAN+rVV10": 138, "r²SCAN": 135, "PBEsol": 133, "LDA": 141, "HSE06": 138}, "C13_GPa": {"r²SCAN+rVV10": 107, "r²SCAN": 105, "PBEsol": 106, "LDA": 112, "HSE06": 109}, "C44_GPa": {"r²SCAN+rVV10": 117, "r²SCAN": 118, "PBEsol": 106, "LDA": 111, "HSE06": 118}, "sound_speed_along_c_km_per_s": {"r²SCAN+rVV10": 10.91, "r²SCAN": 10.9, "PBEsol": 10.56, "LDA": 10.7, "HSE06": 10.87}, "gap_eV": {"r²SCAN+rVV10": 4.38, "r²SCAN": 4.4, "PBEsol": 3.68, "LDA": 3.95, "HSE06": 5.18}, "lattice_constants_A": {"r²SCAN+rVV10": [3.108, 4.983], "r²SCAN": [3.112, 4.989], "PBEsol": [3.117, 4.993], "LDA": [3.092, 4.954], "HSE06": [3.11, 4.978]}, "what_explains_them_in_r²SCAN+rVV10": {"c_over_a": 1.603, "mean_u": 0.381, "least_and_most_buckling_of_a_column_A": [0.55, 0.62], "volume_per_cation_site_A3": 20.84, "density_g_per_cm3": 3.399, "by_element": {"Al": {"coordination": 4.0, "bond_A": 1.886, "bader_charge_e": 2.5, "born_charge_11_33_e": [2.54, 2.68], "shift_against_N_pm_per_MV_per_cm": 0.21, "shift_against_N_pm_per_percent_of_strain": 0.93}, "Zn": {"coordination": 3.7, "bond_A": 1.994, "bader_charge_e": 1.1, "born_charge_11_33_e": [1.75, 1.96], "shift_against_N_pm_per_MV_per_cm": 0.21, "shift_against_N_pm_per_percent_of_strain": 1.51}, "N": {"coordination": 4.0, "bond_A": 1.889, "bader_charge_e": -2.48, "born_charge_11_33_e": [-2.51, -2.66]}, "O": {"coordination": 3.4, "bond_A": 1.898, "bader_charge_e": -1.73, "born_charge_11_33_e": [-2.31, -2.46], "shift_against_N_pm_per_MV_per_cm": -0.02, "shift_against_N_pm_per_percent_of_strain": 0.02}}, "vacancies'_and_guest_anions'_sites": [{"what": "O", "bonded_sites": ["Al", "Al", "Al", "Zn"], "nearest_dopant_A": 1.9}, {"what": "O", "bonded_sites": ["Al", "Al", "Al", "Zn"], "nearest_dopant_A": 1.9}], "effective_polar_frequency_11_33_per_cm": [662, 611], "ions'_part_of_the_permittivity_33": {"linear": 4.81, "between fields of ±1 MV/cm": 4.81}, "with_the_ions_clamped": {"e33_C_per_m2": -0.44, "C33_GPa": 468}, "ions'_part_of_e33_C_per_m2": {"linear": 1.93, "between strains of ±0.5%": 1.93}}}}, "changes": {"from": "AlN, stress-free", "the wurtzite phase's static permittivity along c": {"r²SCAN+rVV10": 0.04, "r²SCAN": 0.05, "PBEsol": 0.06, "LDA": 0.04, "HSE06": 0.05, "methods_agree_on_the_sign": "too close to tell"}, "the wurtzite phase's e33, in C/m²": {"r²SCAN+rVV10": -0.02, "r²SCAN": -0.02, "PBEsol": -0.03, "LDA": -0.02, "HSE06": -0.02, "methods_agree_on_the_sign": "yes"}, "the wurtzite phase's d33 with its plane clamped, in pm/V": {"r²SCAN+rVV10": 0.02, "r²SCAN": 0.02, "PBEsol": 0.0, "LDA": 0.0, "HSE06": 0.02, "methods_agree_on_the_sign": "too close to tell"}, "the wurtzite phase's thickness coupling kt², in %": {"r²SCAN+rVV10": -0.1, "r²SCAN": -0.1, "PBEsol": -0.2, "LDA": -0.1, "HSE06": -0.1, "methods_agree_on_the_sign": "too close to tell"}, "the wurtzite phase's C33, in GPa": {"r²SCAN+rVV10": -7, "r²SCAN": -7, "PBEsol": -6, "LDA": -6, "HSE06": -8, "methods_agree_on_the_sign": "yes"}}, "r²SCAN+rVV10_structure_of_the_wurtzite_phase": {"cell_A": [[9.325, 0.0, 0.0], [0.0, 10.767, 0.0], [0.0, 0.0, 9.965]], "fractional_positions": {"Al": "0.0011 0.0008 0.9997; 0.1667 0.2508 0.9994; 0.0013 0.1668 0.2499; 0.1667 0.4172 0.2495; 0.0008 0.9991 0.4994; 0.1673 0.2517 0.4991; 0.0008 0.1667 0.7490; 0.1672 0.4170 0.7491; 0.9999 0.4992 0.9993; 0.1678 0.7495 0.0000; 0.0036 0.6654 0.2503; 0.1673 0.9162 0.2498; 0.9989 0.4997 0.4995; 0.1658 0.7500 0.4998; 0.0010 0.6661 0.7506; 0.1673 0.9163 0.7514; 0.3336 0.0006 0.9992; 0.5004 0.2505 0.9996; 0.3331 0.1683 0.2498; 0.5011 0.4154 0.2493; 0.4995 0.2513 0.4996; 0.3337 0.1669 0.7512; 0.4999 0.4165 0.7496; 0.3340 0.5000 0.9996; 0.4998 0.7499 0.0010; 0.3329 0.6671 0.2493; 0.4995 0.9167 0.2451; 0.3342 0.5004 0.4989; 0.5015 0.7469 0.5019; 0.3332 0.6669 0.7495; 0.4995 0.9173 0.7533; 0.6670 0.0005 0.0003; 0.8341 0.2497 0.9996; 0.6668 0.1670 0.2491; 0.8328 0.4151 0.2496; 0.6699 0.0002 0.4998; 0.8335 0.2491 0.4994; 0.6663 0.1666 0.7492; 0.8338 0.4158 0.7496; 0.6673 0.4986 0.9994; 0.8345 0.7504 0.9946; 0.8359 0.9200 0.2502; 0.6679 0.4998 0.5017; 0.8342 0.7496 0.5034; 0.6670 0.6667 0.7493; 0.8340 0.9173 0.7504", "Zn": "0.3206 0.0072 0.5059; 0.6552 0.6592 0.2559", "N": "0.0007 0.0004 0.1897; 0.1658 0.2512 0.1895; 0.0004 0.1662 0.4406; 0.1658 0.4190 0.4400; 0.0001 0.9997 0.6905; 0.1671 0.2505 0.6903; 0.0006 0.1666 0.9396; 0.1669 0.4173 0.9400; 0.9986 0.5010 0.1900; 0.1656 0.7492 0.1897; 0.9979 0.6662 0.4390; 0.1577 0.9109 0.4363; 0.0000 0.5002 0.6902; 0.1664 0.7497 0.6907; 0.0002 0.6663 0.9416; 0.1662 0.9159 0.9425; 0.3337 0.0012 0.1919; 0.5007 0.2488 0.1894; 0.3341 0.1772 0.4363; 0.5018 0.4183 0.4405; 0.3342 0.9998 0.7034; 0.5003 0.2500 0.6905; 0.3334 0.1679 0.9421; 0.4997 0.4167 0.9394; 0.3337 0.5000 0.1906; 0.4912 0.7551 0.1881; 0.3344 0.6686 0.4406; 0.3338 0.5005 0.6896; 0.4997 0.7520 0.6910; 0.3338 0.6664 0.9396; 0.5018 0.9169 0.9430; 0.6680 0.9984 0.1917; 0.8346 0.2480 0.1904; 0.6657 0.1647 0.4400; 0.8332 0.4154 0.4407; 0.6660 0.9988 0.6887; 0.8333 0.2491 0.6899; 0.6672 0.1662 0.9401; 0.8346 0.4157 0.9394; 0.6681 0.4899 0.1859; 0.6688 0.6673 0.4537; 0.8327 0.9150 0.4390; 0.6672 0.4994 0.6926; 0.8351 0.7508 0.6938; 0.6678 0.6671 0.9420; 0.8335 0.9171 0.9417", "O": "0.5154 0.9089 0.4340; 0.8492 0.7582 0.1836"}}, "run_times": ["one phase's search with PET-MAD, and its r²SCAN+rVV10 relaxations in our DFT code, 2 runs (96 atoms): 775 to 881 s each on 8 vCPUs (AMD EPYC, Intel Xeon).", "r²SCAN+rVV10 relaxations and responses to fields and strains, for 1 phase, in our DFT code (96 atoms): 1,756 s on 8 vCPUs (Intel Xeon).", "the phases relaxed again in r²SCAN, in our DFT code, with steps from PET-MAD (96 atoms): 60 s on 8 vCPUs (Intel Xeon).", "r²SCAN relaxations and responses to fields and strains, for 1 phase, in our DFT code (96 atoms): 581 s on 8 vCPUs (AMD EPYC).", "the phases relaxed again in PBEsol, in our DFT code, with steps from PET-MAD (96 atoms): 34 s on 8 vCPUs (AMD EPYC).", "PBEsol relaxations and responses to fields and strains, for 1 phase, in our DFT code (96 atoms): 1,033 s on 8 vCPUs (Intel Xeon).", "the phases relaxed again in LDA, in our DFT code, with steps from PET-MAD (96 atoms): 25 s on 8 vCPUs (AMD EPYC).", "LDA relaxations and responses to fields and strains, for 1 phase, in our DFT code (96 atoms): 872 s on 8 vCPUs (Intel Xeon).", "HSE06 relaxations and responses to fields and strains, for 1 phase, in our DFT code (96 atoms): 3,425 s on 16 vCPUs (AMD EPYC)."]}